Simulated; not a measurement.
{"formula": "FePd5Au2", "space_group": "I4/mmm", "property": "band gap", "method": {"name": "HSE06, without phonons or spin–orbit coupling", "program": "dft", "known_error": "In our tests HSE06 closed several narrow gaps, of up to 0.3 eV, and an optical one of 0.75 eV. A zero can also be false where the real crystal has a lower symmetry."}, "notes": ["The remaining notes are on the crystal's structure and ground state.", "r²SCAN puts the magnetic metals Cr, Fe and Co too low in energy beside many of their compounds, so one that has been made can seem unstable, most of all where that element is among its competing phases.", "r²SCAN can give a metal moments that are too large, or that the real one lacks, and can choose the wrong order."], "values": {"band_gap_eV": 0.0}, "structure": {"cell": {"a": 5.627, "c": 7.74}, "sites": [["Fe", "2a", 0, 0, 0], ["Pd", "2b", 0, 0, 0.5], ["Pd", "8f", 0.25, 0.25, 0.25], ["Au", "4c", 0, 0.5, 0]], "relaxed_in": "r²SCAN", "starting_structure": "a calculated one from the Alexandria database"}, "ground_state": {"method": "r²SCAN", "program": "dft", "energy_above_hull_meV_per_atom": 48, "band_gap_eV": 0.0, "band_gap_with_spin_orbit_eV": 0.0, "magnetic_order": "ferromagnetic"}, "notes_on_the_results": {"notes": ["Neither spin has a gap at the Fermi level in HSE06."]}, "run_times": {"this_property": ["HSE06 single point with band energies (8 atoms, 5×5×5 k-mesh, bands at 13 k-points, spin-polarised): 4.8 min on 16 vCPUs (AMD EPYC).", "HSE06 single point (8 atoms, 5×5×5 k-mesh, spin-polarised): 77 s on 16 vCPUs (AMD EPYC).", "Together these used 98 vCPU-minutes."]}}